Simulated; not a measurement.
{"formula": "La4SeBr5", "space_group": "C2/m", "property": "plasma frequency and Fermi velocity", "method": {"name": "r²SCAN+rVV10", "program": "The DFT code and BoltzTraP2 26.3.1", "known_error": "In our tests on 28 metals, its plasma frequencies missed the measured ones by 13% in the median and were mostly too high, most of all in the magnets Fe and FeSn, at 1.7 and 2.6 times the measured."}, "notes": ["BoltzTraP2 interpolated the bands from 1352 irreducible k-points. The sums over the Fermi surface are at 300 K, without spin–orbit coupling. The plasma frequency is Drude's, unscreened. All electrons are taken to have one mean free path λ, which isn't calculated. Correlations that make electrons heavier are left out."], "structure": {"cell": {"a": 18.689, "b": 4.138, "c": 8.713, "beta": 105.9}, "sites": [["La", "4i", 0.1583, 0, 0.0824], ["La", "4i", 0.5019, 0, 0.2319], ["Se", "2a", 0, 0, 0], ["Br", "2c", 0, 0, 0.5], ["Br", "4i", 0.3311, 0, 0.1831], ["Br", "4i", 0.3287, 0, 0.6519]], "relaxed_in": "r²SCAN+rVV10", "starting_structure": "a calculated one from the Alexandria database"}, "values": {"plasma_frequency_eV": 1.71, "rms_fermi_velocity_1e5_m_per_s": 3.8, "resistivity_times_mean_free_path_1e-16_ohm_m2": 83.2, "lowest_plasma_frequency_eV": 0.56, "highest_plasma_frequency_eV": 2.78, "resistivity_times_mean_free_path_along_best_axis_1e-16_ohm_m2": 39.1, "resistivity_times_mean_free_path_along_worst_axis_1e-16_ohm_m2": 510}, "ground_state": {"method": "r²SCAN+rVV10", "program": "dft", "energy_above_hull_meV_per_atom": 27, "magnetic_order": "none"}, "notes_on_the_results": {"notes": ["The plasma frequency is 2.78 eV along b, 0.88 at 10° from a and 0.56 at 10° from the normal to the ab plane, with a root mean square of 1.71. On their own k-mesh, these sums have 0.25 states per eV and atom at the Fermi level.", "The resistivity times λ is 39.1 × 10⁻¹⁶ Ω m² along b, 117 at 3° from a and 510 at 3° from the normal to the ab plane, with a harmonic mean of 83.2."]}, "run_times": {"this_property": ["r²SCAN+rVV10 single point with band energies, 7 runs (10 atoms, 160 k-points): from 12 s (bands at 80 k-points) to 50 s (bands at 1,352 k-points) on 16 vCPUs (Intel Xeon), summing to 3.5 min.", "BoltzTraP2, band interpolation and Boltzmann transport, 4 runs (10 atoms, 4 bands): from 2 s (176 irreducible k-points) to 9 s (1,352 irreducible k-points) on 4 vCPUs (AMD EPYC), summing to 17 s.", "Together these used 57 vCPU-minutes."]}}